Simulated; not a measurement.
{"formula": "Fr3PuO4(OH)2·3H2O", "space_group": "C2/c", "property": "magnetic ground state among collinear orders", "method": {"name": "r²SCAN+U (U = 1 eV on Pu)", "program": "dft", "known_error": "Our tests don't give its error for the magnetic order of a compound of Np or Pu, and it can choose the wrong order, or give one to a crystal that really has none."}, "notes": ["The moments are spins alone, and a site's is that within a sphere whose radius is about 0.4 of its atom's shortest bond.", "A label such as O4 counts that element's sites, in the structure's order.", "The values with spin–orbit coupling rest on a further run, with no atom moved and the spins started along c. All the others leave it out. A small change in an actinide's spin doesn't show that the coupling matters little.", "Nearly all the compounds of Fr from which the hull is built are copies of like elements' compounds, so a missing competing phase is likelier than usual.", "The moments on plutonium are the spins alone, without the orbital moment, which opposes the spin and is usually as large or larger. The real moments on plutonium, and their order, may be quite different, or they may vanish.", "With spin–orbit coupling a gap in r²SCAN+U is usually too narrow, so it needn't be nearer the real one than the gap without."], "caution": "Some of these results are doubtful; see the notes after them.", "values": {"magnetic_order": "ferromagnetic", "kind_of_order_is_decided_in_this_method": false, "net_moment_μB_per_formula_unit": 1.0, "magnetisation_T": 0.039, "site_moments_μB": {"Pu": 0.97, "O4": -0.05, "O5": -0.05}, "with_spin_orbit": {"sizes_of_spin_moments_μB": {"Pu": 0.92}, "net_spin_moment_μB_per_formula_unit": 0.96}, "without_it_on_the_same_k_points": {"sizes_of_spin_moments_μB": {"Pu": 0.97}, "net_spin_moment_μB_per_formula_unit": 1.0}}, "structure": {"cell": {"a": 12.717, "b": 11.717, "c": 8.121, "beta": 92.42}, "sites": [["Fr", "4e", 0, 0.0647, 0.25], ["Fr", "8f", 0.1983, 0.4102, 0.4529], ["Pu", "4c", 0.25, 0.25, 0], ["O", "4e", 0, 0.5246, 0.25], ["O", "8f", 0.0699, 0.1854, 0.5861], ["O", "8f", 0.0795, 0.3403, 0.9911], ["O", "8f", 0.1874, 0.1268, 0.8852], ["O", "8f", 0.2228, 0.1819, 0.2001], ["H", "8f", 0.0125, 0.2424, 0.5674], ["H", "8f", 0.0305, 0.4234, 0.8367], ["H", "8f", 0.0609, 0.3804, 0.0896], ["H", "8f", 0.0958, 0.19, 0.7003]], "relaxed_in": "r²SCAN+U (U = 1 eV on Pu)", "starting_structure": "a guess, made by putting other elements into another crystal's structure, with its cell estimated from like compounds, by learned potentials and a fit to DFT's volumes"}, "ground_state": {"method": "r²SCAN+U", "program": "dft", "energy_above_hull_meV_per_atom": 0}, "notes_on_the_results": {"notes": ["The magnetic order is undecided, since the lowest states are too close to rank with confidence. One of them has opposed spins and no net moment, and the values are for another. The spins lie 7.1 Å or more apart and hardly couple, so they would be paramagnetic at all but the lowest temperatures.", "This is the lowest state found from eight collinear starts. With the full k-points, and relaxed only where that promised a gain, the best other state, in which the share of Pu–Pu pairs that are opposed is all at 7.13 Å and all at 7.40 Å, lies within 0.1 meV per Pu of it.", "The electrons with a U may settle in several states, and this is the lowest that a search found in this cell.", "The ground state's band edges weren't searched for again with spin–orbit coupling, so its gap with that may be too wide."]}}